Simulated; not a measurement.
{"material": "C2/m Al₂O₃(100) on Fm-3m VN(100)", "what": "A dielectric film's permittivity, and the inverse capacitance of its ideal interface, calculated in r²SCAN+rVV10", "check_against_measurements": "The interface capacitance from this method failed its check against measurements, so it is only an ideal, abrupt interface's and shouldn't be taken for a real device's. On six measured capacitors it did worse than guessing, being about 60 m²/F too low for two of amorphous Al₂O₃, for which sapphire stood in, and from 7 too low to 9 too high for the others. The permittivities were far better than guessing, but also missed the bars that were set beforehand: the static one through a few crystals with soft modes, and the electronic one narrowly.", "cell": {"method": "Both lattices are from r²SCAN+rVV10 in VASP, and the electrode is strained to fit the film. This is the pair's smallest fit, whose faces needn't be those that would grow. The learned potential PET-MAD, with D3's dispersion, relaxed 32 placings and chose the endings and how the two lie. r²SCAN+rVV10 in our DFT code then relaxed the stack to 0.01 eV/Å, within any symmetry that it nearly had, and with the electrode's last 3 Å held where that potential left it. The DFT runs have no spin. It wasn't searched for unstable modes, and nothing tests whether the two would react.", "film": {"bulk_lattice_lengths_A": [11.754, 2.903, 5.61], "atoms": 40, "thickness_between_outer_atoms_A": 21.0, "plane_at_the_interface_before_relaxing": "1 Al and 2 O"}, "electrode": {"bulk_lattice_lengths_A": [4.099, 4.099, 4.099], "atoms": 20, "thickness_between_outer_atoms_A": 8.5, "plane_at_the_interface_before_relaxing": "2 V and 2 N", "strain_in_the_plane": "+0.1% and −3.2%"}, "shortest_distance_across": "2.01 Å, from the electrode's N to the film's Al"}, "definitions": "The permittivity is along the film's normal. For a film of thickness t, 1/C per area is t/(ε ε₀) plus this one interface's inverse capacitance, and a capacitor's other interface adds its own. t counts from where the film would begin if all its atoms had the density of its middle, and each Å by which that plane is moved into the film adds 11.29/ε m²/F. A negative value only means that the film acts thinner than t. The added oxide thickness is the same quantity in Å of SiO₂. The electrode's imperfect screening is included. A small part of that, the Fermi level's rise within its bands, was worked out from its levels outside the program. Here t counts from 0.95 Å above the electrode's highest atom. Our DFT code's own output counts t from the input's dielectric_boundary, midway between the two sides, and lacks that small part, so it prints another value.", "with_relaxed_ions": {"method": "r²SCAN+rVV10, on 9×5 k-points with 0.15 eV of Gaussian smearing. A charged sheet over the film draws in 3×10¹² electrons per cm², and the values come from a straight line through the potential's change in the film. The ions relax in its field, at 0 K, with the film free along its normal and in shear but clamped in its plane. Constant forces cancel those that the first relaxation left.", "program": "Our DFT code (PAW, 500 eV)", "known_error": "The permittivity was a median of 4% from measurements at room temperature, on 39 crystals, but four of the five measured above 30 came out 18 to 110% too high. The inverse capacitance failed its check, and in trials on about 40 stacks a thicker film, a tighter relaxation or an electrode's finer k-mesh moved it by up to 0.8 m²/F, but for one that then fell into another structure.", "errors_from_the_lines_bend_and_any_leak_alone": {"permittivity": 0.04, "inverse_capacitance_m2_per_F": 0.08}, "static_permittivity": 8.1, "inverse_interface_capacitance_m2_per_F": 1.0, "added_oxide_thickness_A": 0.4}, "with_frozen_ions": {"method": "r²SCAN+rVV10, on 9×5 k-points with 0.15 eV of Gaussian smearing. A charged sheet over the film draws in 3×10¹² electrons per cm², and the values come from a straight line through the potential's change in the film. The ions are frozen.", "program": "Our DFT code (PAW, 500 eV)", "known_error": "The permittivity was 5% too high on average, against 36 measured crystals. This inverse capacitance wasn't compared with measurements. A k-mesh twice as fine moved it by up to 0.3 m²/F on ten electrodes. VASP repeated it within 0.5 on five of the six stacks that had a value in both codes.", "errors_from_the_lines_bend_and_any_leak_alone": {"permittivity": 0.02, "inverse_capacitance_m2_per_F": 0.2}, "electronic_permittivity": 3.02, "inverse_interface_capacitance_m2_per_F": 1.5, "added_oxide_thickness_A": 0.5}, "bulk_crystal": {"method": "The dielectric response of the film's bulk crystal in r²SCAN+rVV10, along the film's normal, at 0 K and in a fixed cell", "program": "our DFT code", "known_error": "Against measurements, the electronic value was 5% too high on average (41 crystals). The static one was a median of 5% off (43), but up to 60% too high where a mode is soft, and over three times too high in rutile.", "pressure_at_this_lattice_GPa": 0.7, "static_permittivity": 8.03, "electronic_permittivity": 3.01}, "structure": {"about": "As relaxed above. The first 40 atoms are the film's.", "cell_in_the_plane_A": [[2.903, 0.0], [0.0, 5.61]], "symbols": "O O Al Al O O Al Al O O O O Al Al O O Al Al O O O O Al Al O O Al Al O O O O Al Al O O Al Al O O V N V N V N V N V N V N V N V N V N V N", "positions_A": "1.45 1.14 37.43; 1.45 4.31 37.40; 0.00 5.53 37.17; 1.45 2.72 36.59; 0.00 2.70 35.58; 0.00 5.55 35.36; 1.45 5.52 34.39; 0.00 2.79 33.70; 1.45 3.96 33.61; 1.45 1.45 33.50; 0.00 2.62 31.74; 2.90 0.10 31.63; 1.45 1.29 31.57; 0.00 4.15 30.81; 1.45 4.10 29.83; 1.45 1.40 29.71; 0.00 1.35 28.73; 1.45 4.23 27.96; 0.00 5.40 27.92; 2.90 2.87 27.79; 1.45 4.06 26.03; 1.45 1.52 25.90; 0.00 2.70 25.86; 1.45 5.58 25.09; 0.00 5.53 24.11; 0.00 2.83 24.00; 1.45 2.78 23.02; 0.00 0.05 22.24; 1.45 1.22 22.21; 1.45 4.30 22.07; 0.00 5.48 20.31; 0.00 2.94 20.20; 1.45 4.12 20.15; 0.00 1.39 19.37; 1.45 1.37 18.38; 1.45 4.22 18.29; 0.00 4.20 17.32; 1.45 1.39 16.49; 0.00 2.65 16.45; 0.00 0.13 16.43; 2.90 2.80 6.26; 1.45 1.40 6.00; 1.45 1.39 8.07; 0.00 2.79 8.20; 0.00 2.72 10.36; 1.45 1.39 10.16; 1.45 1.39 12.18; 0.00 2.79 12.34; 0.00 2.91 14.29; 1.45 1.39 14.48; 2.90 5.60 6.26; 1.45 4.20 6.00; 1.45 4.19 8.07; 0.00 5.60 8.20; 0.00 0.06 10.35; 1.45 4.19 10.28; 1.45 4.20 12.49; 0.00 5.60 12.34; 0.00 5.48 14.29; 1.45 4.20 14.54"}, "run_times": ["structure search with the learned potential PET-MAD and D3 (60 atoms): 114 s on 16 vCPUs (Intel Xeon).", "r²SCAN+rVV10 relaxation of the stack in our DFT code (60 atoms): 106 s on 16 vCPUs (AMD EPYC).", "r²SCAN+rVV10 gating of the stack with frozen ions in our DFT code (60 atoms): 133 s on 16 vCPUs (AMD EPYC).", "r²SCAN+rVV10 gating of the stack with relaxed ions in our DFT code (60 atoms): 538 s on 16 vCPUs (AMD EPYC).", "r²SCAN+rVV10 dielectric response of the bulk crystal in our DFT code (10 atoms): 61 s on 16 vCPUs (AMD EPYC)."]}